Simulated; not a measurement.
{"material": "amorphous SiO₂/largely crystalline HfO₂ with an oxide layer of 50% Gd and 50% P", "family": "dipole layers between amorphous silica and largely crystalline hafnia", "design": {"dopant": "P", "codopant": "Gd", "share": 50}, "added_cations_1e14_per_cm2": {"Gd": 3.63, "P": 3.63}, "method": "Learned potentials made this structure. NEP89 quenched the two films, and PET-MAD relaxed them, and then, with every mass set to 25 u, melted the middle of the stack at 5000 K, held it at 3200 K for 4.5 ps, cooled it to 1400 K in 9 ps and then to 100 K, and relaxed it. r²SCAN in VASP at 420 eV (PAW, Γ point, dipole correction) then relaxed it for up to 12 steps, towards 0.12 eV/Å. Atoms tagged 0 stayed where the potentials put them, and those tagged 2 moved as one body. A threshold shift is the vacuum step of a blank, which is the same stack with a layer of HfO₂, less this stack's. The learned potential is poor for open 4f shells, so it melted Y in place of Gd, and only the DFT relaxation tells the two apart. There Gd is trivalent, with its 4f electrons held in the core, so their levels are left out of the gap. In trials with P alone, no chain of bonds joined the silica to the hafnia in 3 of 16 cells. The shift of such a cell is that of two separate faces with the oxide between them, and not of a bonded gate stack. Our DFT code has no PAW file of Eu, Gd or Yb with 4f in the core, so VASP calculated these cells. The undoped ones are our DFT code's.", "check_against_measurements": "This method missed its check: for six elements, differences between mean shifts were 0.32 V off, where 0.25 was allowed and predicting no change gives 0.44. That supports a large change's direction, and not its size. The other quantities are unchecked. Measured with Gd alone, in other stacks: about −0.35 V from a cap of unknown dose, though +0.11 V without the gate's silicon overlayer (Caraveo-Frescas et al., Applied Physics Letters, 2012). No measured shift was compared for P.", "limits": "There is no silicon channel, gate metal or fixed charge, and the layer was put at the interface by hand. The potentials have no explicit long-range electrostatics. PET-MAD's energies favour large dipoles more than r²SCAN's do, so it probably exaggerates differences between layers. The slab's free faces can set its gap. The melt's height is fixed by an assumed volume for each oxide, which the added thickness mostly repeats.", "note": "This is one small glass. Its step scatters from glass to glass by 0.6 to 1.2 V, depending on the layer, so only the mean of many is a prediction. A state's shares are of its weight inside VASP's PAW spheres, and another division would give other shares.", "zero_of_the_shifts": "The blank only adds HfO₂ to HfO₂, which should shift nothing, yet its vacuum step lies 0.26 ± 0.05 V from that of the stack with no layer, for an unknown cause. So the zero of these shifts is unsure by about that much, and those from the blank were mostly more negative than the measured ones.", "threshold_shift_of_all_cells_V": {"mean": -0.364, "standard_error": 0.089, "cells": 127, "mean_from_the_stack_with_no_layer": -0.092}, "r2SCAN": {"vacuum_step_hafnia_less_silica_eV": -0.833, "slab_gap_eV": 4.018, "highest_filled_state_shares": {"O": 0.93, "Si": 0.0, "Hf": 0.07, "P": 0.0, "Gd": 0.0}, "lowest_empty_state_shares": {"O": 0.13, "Si": 0.0, "Hf": 0.85, "P": 0.01, "Gd": 0.0}, "threshold_shift_V": -0.519, "largest_force_left_eV_per_angstrom": 0.35, "dopants": {"Gd": {"effective_coordination_number": 4.74, "oxygen_bond_angstrom": 2.248, "share_of_its_oxygens_on_Si": 0.39, "share_of_its_oxygens_on_Hf": 0.33}, "P": {"effective_coordination_number": 3.93, "oxygen_bond_angstrom": 1.535, "share_of_its_oxygens_on_Si": 0.0, "share_of_its_oxygens_on_Hf": 0.53}}, "Si_O_Si_bridges": 45, "oxygens_on_one_Si": 6, "O_O_bonds": 0}, "structure_from_the_learned_potentials": {"cell_angstrom": [10.5, 10.5, 30.0], "elements": "O O O O Si O O Si O Si O Si O O O O O Si Si O O Si Si Si O Si O O O Si O O O Si Si O O O Si O Si O O Si O Si O O Si O O O O O Si O O O O O O Si O Si Si O O O Si O O Si O O Hf O O O O O Hf O Hf Hf O O O Hf Hf O Hf Hf O O Hf Hf O O O O O O O O O Hf O O Hf Hf O O O O O O O Hf O O O Hf Hf Hf O Hf Hf O O O Hf O O O Hf O O O Hf O Hf O Hf O P O O O O P P O O Gd O O O P O O O Gd Gd O Gd O O O", "tags": "111010101100111010101010011111110101000001110000000000011001110011110001112212122212112122222111111122121221212212112121112111222212211221112122111111111111111111111111", "positions_angstrom": [[1.007, 8.846, 12.848], [7.796, 8.446, 9.703], [9.514, 2.8, 12.021], [5.884, 2.443, 5.677], [0.284, 1.895, 11.521], [0.564, 1.267, 5.592], [6.921, 1.742, 12.167], [8.22, 1.629, 8.477], [8.658, 6.067, 9.761], [2.891, 5.88, 10.29], [4.979, 0.571, 7.442], [3.121, 4.092, 7.859], [9.041, 8.676, 11.99], [0.438, 9.044, 10.154], [2.579, 7.683, 14.38], [8.508, 2.124, 5.437], [6.556, 9.519, 11.778], [9.2, 8.319, 6.054], [1.517, 8.285, 9.204], [8.0, 7.351, 5.448], [5.549, 0.797, 10.101], [5.835, 0.018, 8.695], [7.609, 8.396, 11.304], [1.862, 1.843, 8.954], [3.276, 1.653, 5.808], [4.232, 8.009, 9.16], [8.281, 1.99, 10.007], [3.463, 4.958, 9.127], [7.419, 4.22, 11.29], [1.158, 8.404, 14.445], [9.2, 5.649, 12.547], [4.137, 6.976, 10.459], [7.012, 6.582, 7.725], [8.175, 5.691, 11.317], [3.934, 6.487, 6.346], [1.61, 6.759, 9.801], [9.583, 1.3, 7.674], [5.411, 6.386, 5.652], [4.66, 1.943, 6.626], [0.157, 7.94, 5.405], [6.974, 6.236, 6.124], [10.348, 0.417, 11.959], [3.011, 2.252, 10.052], [8.022, 2.728, 11.399], [1.915, 0.639, 7.862], [9.534, 1.0, 6.07], [1.792, 3.168, 7.991], [2.84, 7.321, 5.487], [8.152, 7.243, 8.685], [7.395, 0.229, 8.289], [2.162, 9.77, 5.601], [4.149, 7.168, 7.788], [7.429, 4.682, 5.805], [3.195, 5.057, 6.572], [1.643, 8.293, 5.984], [4.303, 3.137, 12.187], [2.967, 8.988, 9.453], [9.048, 9.944, 5.803], [7.467, 2.858, 7.719], [7.102, 6.9, 11.68], [2.474, 4.775, 11.384], [5.894, 0.501, 11.649], [4.41, 3.12, 7.716], [1.981, 0.748, 6.217], [2.911, 3.16, 11.453], [0.536, 1.797, 9.908], [5.49, 8.971, 8.978], [1.623, 2.472, 12.223], [7.337, 3.072, 6.111], [9.196, 7.953, 7.657], [1.437, 8.235, 7.581], [10.484, 9.342, 11.704], [7.725, 5.724, 20.285], [0.594, 3.339, 20.876], [2.256, 0.521, 24.167], [0.504, 6.919, 24.592], [5.208, 6.174, 19.302], [2.26, 9.768, 22.583], [0.223, 5.865, 20.202], [5.757, 9.775, 22.58], [9.255, 0.522, 24.165], [5.757, 7.248, 22.78], [2.012, 4.788, 20.486], [5.756, 0.525, 24.164], [7.522, 3.208, 20.981], [7.329, 2.935, 15.069], [5.756, 1.998, 22.774], [9.272, 9.546, 20.412], [7.507, 8.362, 23.063], [7.507, 4.479, 24.537], [5.756, 5.774, 24.168], [0.508, 3.107, 23.065], [4.008, 4.478, 24.54], [9.782, 8.695, 18.561], [9.23, 4.535, 20.476], [2.355, 0.177, 17.06], [5.494, 9.297, 18.626], [5.493, 1.248, 20.14], [9.117, 3.096, 18.95], [4.333, 0.953, 17.566], [0.506, 4.477, 24.537], [9.257, 7.243, 22.771], [3.82, 3.713, 20.661], [7.51, 6.922, 24.59], [7.515, 8.59, 20.996], [7.507, 3.111, 23.063], [2.256, 7.24, 22.777], [4.054, 3.591, 15.16], [4.005, 8.36, 23.067], [7.375, 2.085, 19.245], [7.507, 9.729, 24.538], [0.505, 9.727, 24.534], [10.21, 0.761, 20.366], [2.256, 1.99, 22.776], [0.369, 0.628, 17.544], [4.329, 8.543, 20.788], [4.004, 6.92, 24.595], [5.986, 4.826, 20.404], [9.258, 1.993, 22.776], [2.624, 6.521, 19.683], [2.354, 1.442, 19.043], [4.157, 2.317, 19.088], [4.006, 3.111, 23.065], [4.169, 7.75, 18.962], [6.033, 8.048, 14.388], [0.92, 7.626, 19.165], [2.256, 5.771, 24.169], [5.756, 4.526, 22.582], [4.006, 1.67, 24.591], [4.008, 9.728, 24.54], [5.55, 10.103, 16.766], [7.505, 1.672, 24.589], [9.254, 9.771, 22.58], [3.887, 9.899, 15.692], [5.965, 9.812, 20.504], [9.257, 4.52, 22.579], [0.506, 1.668, 24.595], [2.411, 8.85, 18.244], [0.415, 1.944, 19.066], [0.82, 6.382, 17.464], [9.256, 5.773, 24.163], [1.186, 9.678, 15.516], [0.507, 8.356, 23.062], [2.259, 4.519, 22.584], [7.514, 1.556, 15.677], [7.165, 1.398, 17.215], [1.098, 4.052, 18.369], [0.449, 8.46, 20.916], [7.392, 8.903, 16.319], [0.805, 4.91, 17.105], [3.053, 3.422, 16.262], [2.293, 2.101, 16.163], [10.066, 4.556, 16.314], [4.183, 8.933, 13.781], [6.289, 0.72, 15.101], [5.953, 3.478, 18.898], [8.822, 0.853, 15.418], [6.536, 7.671, 15.797], [2.009, 4.628, 16.088], [4.724, 0.443, 12.754], [3.654, 3.677, 17.633], [9.188, 5.808, 14.669], [5.32, 2.446, 13.86], [7.404, 6.431, 15.739], [9.637, 9.573, 16.486], [10.265, 7.687, 14.947], [5.301, 7.709, 16.723], [7.719, 0.172, 19.614]]}, "structure_after_r2SCAN": {"cell_angstrom": [10.5, 10.5, 30.0], "elements": "O O O O Si O O Si O Si O Si O O O O O Si Si O O Si Si Si O Si O O O Si O O O Si Si O O O Si O Si O O Si O Si O O Si O O O O O Si O O O O O O Si O Si Si O O O Si O O Si O O Hf O O O O O Hf O Hf Hf O O O Hf Hf O Hf Hf O O Hf Hf O O O O O O O O O Hf O O Hf Hf O O O O O O O Hf O O O Hf Hf Hf O Hf Hf O O O Hf O O O Hf O O O Hf O Hf O Hf O P O O O O P P O O Gd O O O P O O O Gd Gd O Gd O O O", "tags": "111010101100111010101010011111110101000001110000000000011001110011110001112212122212112122222111111122121221212212112121112111222212211221112122111111111111111111111111", "positions_angstrom": [[1.182, 8.611, 12.686], [7.814, 8.421, 9.732], [9.607, 2.654, 12.075], [5.884, 2.443, 5.677], [0.419, 1.821, 11.578], [0.564, 1.267, 5.592], [7.024, 1.666, 12.126], [8.22, 1.629, 8.477], [8.707, 6.044, 9.694], [2.96, 5.871, 10.305], [4.979, 0.571, 7.442], [3.121, 4.092, 7.859], [9.109, 8.738, 12.004], [0.436, 9.003, 10.103], [2.924, 7.528, 14.143], [8.508, 2.124, 5.437], [6.566, 9.432, 11.783], [9.2, 8.319, 6.054], [1.546, 8.26, 9.194], [8.0, 7.351, 5.448], [5.576, 0.771, 10.11], [5.835, 0.018, 8.695], [7.697, 8.353, 11.339], [1.862, 1.843, 8.954], [3.276, 1.653, 5.808], [4.262, 8.006, 9.153], [8.366, 1.977, 9.997], [3.492, 4.957, 9.118], [7.578, 4.179, 11.314], [1.522, 8.28, 14.281], [9.49, 5.621, 12.368], [4.202, 6.98, 10.459], [7.012, 6.582, 7.725], [8.338, 5.646, 11.267], [3.934, 6.487, 6.346], [1.677, 6.74, 9.799], [9.583, 1.3, 7.674], [5.411, 6.386, 5.652], [4.66, 1.943, 6.626], [0.157, 7.94, 5.405], [6.974, 6.236, 6.124], [10.648, 0.318, 12.035], [3.048, 2.256, 10.019], [8.136, 2.671, 11.413], [1.915, 0.639, 7.862], [9.534, 1.0, 6.07], [1.792, 3.168, 7.991], [2.84, 7.321, 5.487], [8.152, 7.243, 8.685], [7.395, 0.229, 8.289], [2.162, 9.77, 5.601], [4.149, 7.168, 7.788], [7.429, 4.682, 5.805], [3.195, 5.057, 6.572], [1.643, 8.293, 5.984], [4.427, 3.075, 12.15], [2.992, 8.981, 9.438], [9.048, 9.944, 5.803], [7.467, 2.858, 7.719], [7.266, 6.834, 11.713], [2.593, 4.758, 11.4], [5.967, 0.458, 11.641], [4.41, 3.12, 7.716], [1.981, 0.748, 6.217], [3.022, 3.139, 11.442], [0.58, 1.758, 9.948], [5.516, 8.966, 8.958], [1.743, 2.47, 12.232], [7.337, 3.072, 6.111], [9.196, 7.953, 7.657], [1.437, 8.235, 7.581], [10.61, 9.26, 11.689], [8.345, 5.689, 19.913], [1.219, 3.37, 20.6], [2.871, 0.567, 23.877], [1.118, 6.966, 24.301], [5.757, 6.207, 19.192], [2.874, 9.814, 22.292], [0.844, 5.89, 19.972], [6.372, 9.821, 22.289], [9.87, 0.568, 23.875], [6.371, 7.294, 22.49], [2.631, 4.83, 20.212], [6.371, 0.571, 23.873], [8.14, 3.216, 20.693], [7.728, 2.913, 14.782], [6.371, 2.044, 22.483], [9.874, 9.592, 20.152], [8.122, 8.408, 22.773], [8.122, 4.525, 24.246], [6.371, 5.82, 23.878], [1.122, 3.153, 22.775], [4.622, 4.524, 24.249], [10.378, 8.751, 18.319], [9.853, 4.546, 20.193], [2.917, 0.197, 16.829], [6.05, 9.339, 18.379], [6.102, 1.261, 19.856], [9.719, 3.082, 18.69], [4.944, 1.0, 17.282], [1.121, 4.523, 24.246], [9.872, 7.289, 22.48], [4.414, 3.696, 20.402], [8.124, 6.968, 24.3], [8.124, 8.628, 20.721], [8.122, 3.158, 22.772], [2.871, 7.286, 22.487], [4.701, 4.012, 15.072], [4.62, 8.406, 22.777], [7.972, 2.105, 18.952], [8.121, 9.775, 24.248], [1.12, 9.773, 24.243], [10.847, 0.776, 20.084], [2.871, 2.036, 22.485], [0.963, 0.741, 17.216], [4.933, 8.59, 20.526], [4.619, 6.966, 24.305], [6.61, 4.814, 20.128], [9.872, 2.039, 22.485], [3.194, 6.551, 19.366], [2.948, 1.452, 18.714], [4.757, 2.32, 18.836], [4.62, 3.157, 22.774], [4.753, 7.763, 18.713], [6.43, 7.957, 14.339], [1.497, 7.669, 18.91], [2.871, 5.817, 23.878], [6.37, 4.572, 22.291], [4.62, 1.716, 24.301], [4.622, 9.775, 24.25], [6.075, 10.081, 16.523], [8.12, 1.718, 24.298], [9.869, 9.817, 22.29], [4.386, 9.803, 15.533], [6.57, 9.841, 20.233], [9.872, 4.566, 22.289], [1.121, 1.714, 24.304], [2.978, 8.923, 18.003], [1.012, 1.974, 18.8], [1.301, 6.401, 17.25], [9.871, 5.819, 23.872], [1.673, 9.608, 15.275], [1.122, 8.403, 22.772], [2.873, 4.565, 22.294], [8.009, 1.543, 15.364], [7.79, 1.38, 16.927], [1.642, 4.082, 18.152], [1.038, 8.489, 20.648], [7.842, 8.779, 16.192], [1.31, 4.934, 16.904], [3.666, 3.599, 16.065], [3.142, 2.184, 15.763], [10.577, 4.513, 16.151], [4.573, 8.764, 13.596], [6.776, 0.668, 14.872], [6.539, 3.473, 18.61], [9.302, 0.859, 15.026], [6.955, 7.554, 15.724], [2.506, 4.674, 15.895], [4.814, 0.41, 12.751], [4.152, 3.753, 17.489], [9.569, 5.699, 14.532], [5.473, 2.394, 13.862], [7.791, 6.303, 15.642], [10.122, 9.621, 16.256], [10.647, 7.6, 14.876], [5.741, 7.566, 16.666], [8.328, 0.205, 19.348]]}, "run_times": ["melt and quench of 2 cells with the learned potential PET-MAD, 64 runs (168 atoms): 2,026 to 5,715 s each on 4 vCPUs (AMD EPYC, Intel Xeon).", "r²SCAN relaxation in VASP, 127 runs (168 atoms): 1,042 to 12,945 s each on 16 vCPUs (AMD EPYC, Intel Xeon).", "HSE06 single point in VASP, 4 runs (168 atoms): 2,112 to 3,821 s each on 16 vCPUs (AMD EPYC)."]}